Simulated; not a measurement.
{"material": "amorphous Hf₀.₉Zr₀.₁O₂ on Si", "family": "amorphous insulators on silicon, germanium and other cubic channels", "design": {"channel": "Si", "host": "Hf", "guest": "Zr", "share": 0.1, "nitrogen": 0}, "what": "one periodic stack of amorphous Hf₀.₉Zr₀.₁O₂ and Si(001), with two interfaces", "formula": "Hf33Zr4O90Si88", "method": "A stack is periodic, with two abrupt interfaces on Si(001), and has no native oxide, interlayer, hydrogen or fixed charge. The insulator has just enough extra anions to take the electrons of the faces' cut bonds. The insulator was melted and quenched between the faces by the learned potential PET-MAD, with every mass set to 25 u, under restraints that keep the channel whole, its back bonds free of anions, the anions apart and the film unpolarised. Then r²SCAN relaxed it for up to about eight steps at one k-point, with the channel's inner planes held, and lined up the two sides by the potentials at their atoms. The insulator's edges are medians over 6 cells of the glass alone, which PET-MAD quenched and r²SCAN relaxed. They are from PBE0 with 1/ε∞ of exact exchange, in one snapshot of PET-MAD's zero-point and 300 K vibrations. The channel's edges are HSE06's at r²SCAN's lattice, with the valence edge raised as spin–orbit coupling raises r²SCAN's. The code is our DFT code, but for the channel's lattice and spin–orbit shift and the glass's ε∞, which are VASP's.", "check_against_measurements": {"summary": "This method failed its check, against internal photoemission from one group on 12 channels and photoemission from seven groups on silicon. Between channels, a change in the insulator's conduction edge over the channel's valence edge was 0.68 eV off (root mean square), where 0.5 was allowed and predicting no change gives 0.70. A change of insulator was 0.69 eV off for electrons, against 0.64, and 0.87 for holes, against 0.92. Without silica, both were about twice as far off as predicting no change. Against internal photoemission, the conduction edges of insulators other than silica lay 0.5 eV too low on silicon, on average, and 0.5 eV too high on germanium. Barriers for holes were 0.7 eV too high on average, and Al₂O₃'s and HfO₂'s on silicon 0.9 to 2.3 eV too high. Nine of the alloy channels weren't compared, SiGe among them. The channel's gap, which the barrier for electrons subtracts, is unchecked, as are the density, the permittivity and the bonds.", "properties": {}}, "caveats": ["The potential feels no long-range field, and it sets where the ions near the interface end up, and so the interface's dipole. Melting eight pairs again in r²SCAN moved their mean barriers by up to 0.7 eV, and the standard errors leave that out.", "A stack has a gap if r²SCAN gives it over 0.3 eV at its one k-point. The others are averaged in, and the mean is unsound if they are the majority.", "By our own rule, a cell is partly crystallised if its cations' strongest Bragg peak is over half a perfect crystal's. Glassy ones have 0.15 to 0.4 of it, and some lie between.", "The hybrid's gaps of these glasses can miss those of real films by about 2 eV either way. Silica's is 9.9 eV against a measured 8.9 (Afanas'ev and Stesmans, 2000)."], "against_photoemission": "This very pair wasn't compared. In the check's HfO₂ on Si, the insulator's conduction edge over the channel's valence edge is 0.65 eV below the median of 3 series of measurements (whose values span 0.1 eV), and the barrier for holes is 1.12 eV above the median of 6 series of measurements (whose values span 0.6 eV). In the check's Hf₀.₉Si₀.₁O₂ on Si, the insulator's conduction edge over the channel's valence edge is 0.25 eV below one group's measured value, and the barrier for holes is 0.63 eV above one group's measured value. This design may miss by another amount.", "this_stack": {"electron_barrier_ev": 0.915, "hole_barrier_ev": 4.092, "r2scan_gap_at_one_k_point_ev": 0.921}, "mean_of_all_stacks": {"electron_barrier_ev": 1.395, "hole_barrier_ev": 3.613, "percent_with_a_gap": 100.0}, "partly_crystallised": false, "strongest_bragg_peak_of_the_cations": 0.329, "mean_atom_of_the_channel_faces": {"bonds_to_insulator_anions": 2.125, "bonds_to_insulator_cations": 0.0, "bonds_along_the_face": 0.0, "share_with_under_four_bonds": 0.0}, "largest_force_left_ev_angstrom": 0.128, "quench_ps": 13.8, "structure_from_learned_potential": {"lattice_angstrom": [[10.88, 0.0, 0.0], [0.0, 10.88, 0.0], [0.0, 0.0, 30.098]], "sites_fractional": [["Si", 0.9769, 0.9689, 0.4556], ["Si", 0.275, 0.2576, 0.4517], ["Si", 0.0241, 0.5233, 0.4544], ["Si", 0.2169, 0.7409, 0.4517], ["Si", 0.5106, 0.0298, 0.4545], ["Si", 0.7236, 0.228, 0.4537], ["Si", 0.468, 0.4763, 0.4576], ["Si", 0.7677, 0.7632, 0.4546], ["Si", 0.1267, 0.3724, 0.4103], ["Si", 0.3811, 0.1288, 0.4028], ["Si", 0.1154, 0.8754, 0.4044], ["Si", 0.3693, 0.6263, 0.4113], ["Si", 0.6191, 0.3769, 0.4101], ["Si", 0.8731, 0.1214, 0.411], ["Si", 0.6197, 0.8748, 0.4121], ["Si", 0.8754, 0.6234, 0.4084], ["Si", 0.9987, 0.2484, 0.3645], ["Si", 0.2491, 0.0003, 0.3618], ["Si", 0.9951, 0.7471, 0.3604], ["Si", 0.2489, 0.4996, 0.3633], ["Si", 0.5042, 0.2548, 0.3601], ["Si", 0.7474, 0.9973, 0.3639], ["Si", 0.4982, 0.7491, 0.3647], ["Si", 0.7481, 0.4986, 0.3637], ["Si", 0.125, 0.125, 0.3163], ["Si", 0.375, 0.375, 0.3163], ["Si", 0.125, 0.625, 0.3163], ["Si", 0.375, 0.875, 0.3163], ["Si", 0.625, 0.125, 0.3163], ["Si", 0.875, 0.375, 0.3163], ["Si", 0.625, 0.625, 0.3163], ["Si", 0.875, 0.875, 0.3163], ["Si", 0.0, 0.0, 0.2711], ["Si", 0.25, 0.25, 0.2711], ["Si", 0.0, 0.5, 0.2711], ["Si", 0.25, 0.75, 0.2711], ["Si", 0.5, 0.0, 0.2711], ["Si", 0.75, 0.25, 0.2711], ["Si", 0.5, 0.5, 0.2711], ["Si", 0.75, 0.75, 0.2711], ["Si", 0.125, 0.375, 0.2259], ["Si", 0.375, 0.125, 0.2259], ["Si", 0.125, 0.875, 0.2259], ["Si", 0.375, 0.625, 0.2259], ["Si", 0.625, 0.375, 0.2259], ["Si", 0.875, 0.125, 0.2259], ["Si", 0.625, 0.875, 0.2259], ["Si", 0.875, 0.625, 0.2259], ["Si", 0.0, 0.25, 0.1807], ["Si", 0.25, 0.0, 0.1807], ["Si", 0.0, 0.75, 0.1807], ["Si", 0.25, 0.5, 0.1807], ["Si", 0.5, 0.25, 0.1807], ["Si", 0.75, 0.0, 0.1807], ["Si", 0.5, 0.75, 0.1807], ["Si", 0.75, 0.5, 0.1807], ["Si", 0.125, 0.125, 0.1355], ["Si", 0.375, 0.375, 0.1355], ["Si", 0.125, 0.625, 0.1355], ["Si", 0.375, 0.875, 0.1355], ["Si", 0.625, 0.125, 0.1355], ["Si", 0.875, 0.375, 0.1355], ["Si", 0.625, 0.625, 0.1355], ["Si", 0.875, 0.875, 0.1355], ["Si", 0.0006, 0.002, 0.0903], ["Si", 0.2541, 0.247, 0.0915], ["Si", 0.0023, 0.4991, 0.0913], ["Si", 0.2493, 0.7475, 0.091], ["Si", 0.5042, 0.0003, 0.0906], ["Si", 0.7499, 0.2477, 0.0905], ["Si", 0.4979, 0.5029, 0.0858], ["Si", 0.7546, 0.7446, 0.0896], ["Si", 0.119, 0.3619, 0.0491], ["Si", 0.3889, 0.1366, 0.0459], ["Si", 0.1344, 0.8817, 0.0476], ["Si", 0.3529, 0.621, 0.04], ["Si", 0.6353, 0.3756, 0.0434], ["Si", 0.8677, 0.116, 0.0444], ["Si", 0.641, 0.8833, 0.0487], ["Si", 0.8872, 0.6247, 0.044], ["Si", 0.9761, 0.2611, 0.004], ["Si", 0.2867, 0.9873, 0.0071], ["Si", 0.9957, 0.7758, 0.0033], ["Si", 0.2347, 0.4719, 0.9993], ["Si", 0.5368, 0.2296, 0.9983], ["Si", 0.7531, 0.9896, 0.9959], ["Si", 0.4125, 0.7539, 0.982], ["Si", 0.7838, 0.4788, 0.0003], ["O", 0.0157, 0.4704, 0.785], ["O", 0.0372, 0.0005, 0.505], ["O", 0.8317, 0.1802, 0.7906], ["O", 0.5168, 0.5329, 0.5046], ["Hf", 0.6837, 0.8695, 0.6037], ["O", 0.988, 0.0221, 0.9002], ["O", 0.124, 0.6301, 0.4676], ["O", 0.3584, 0.592, 0.6919], ["Hf", 0.2536, 0.43, 0.697], ["O", 0.5512, 0.7944, 0.5635], ["O", 0.1183, 0.0423, 0.6844], ["O", 0.6488, 0.756, 0.7748], ["O", 0.751, 0.9802, 0.9383], ["O", 0.0372, 0.9012, 0.6122], ["Hf", 0.141, 0.8543, 0.8224], ["Zr", 0.7005, 0.5771, 0.7655], ["O", 0.9007, 0.7034, 0.6785], ["Hf", 0.4081, 0.769, 0.6077], ["Hf", 0.2527, 0.7355, 0.7159], ["Hf", 0.6452, 0.157, 0.7839], ["Hf", 0.9919, 0.646, 0.737], ["O", 0.5564, 0.7798, 0.8748], ["Hf", 0.646, 0.8732, 0.8267], ["O", 0.9322, 0.4382, 0.6178], ["Hf", 0.2554, 0.9979, 0.52], ["O", 0.6336, 0.6509, 0.7004], ["O", 0.5316, 0.8325, 0.648], ["O", 0.8778, 0.6733, 0.7892], ["O", 0.882, 0.8721, 0.9871], ["O", 0.028, 0.7559, 0.8671], ["O", 0.6407, 0.1161, 0.9869], ["O", 0.4301, 0.3588, 0.6827], ["O", 0.0105, 0.9923, 0.8089], ["Hf", 0.4915, 0.171, 0.6729], ["O", 0.0314, 0.2184, 0.9549], ["Hf", 0.6247, 0.6189, 0.5471], ["O", 0.3128, 0.7765, 0.9402], ["O", 0.8027, 0.9579, 0.5679], ["O", 0.2659, 0.7535, 0.8573], ["Hf", 0.1522, 0.1137, 0.9095], ["O", 0.3502, 0.3957, 0.9786], ["O", 0.8956, 0.2648, 0.6934], ["Hf", 0.9682, 0.0358, 0.5686], ["O", 0.8956, 0.3806, 0.9807], ["O", 0.2282, 0.035, 0.9603], ["Hf", 0.7759, 0.1104, 0.6801], ["O", 0.563, 0.4603, 0.8924], ["O", 0.1513, 0.7156, 0.7777], ["O", 0.819, 0.8988, 0.8541], ["O", 0.4557, 0.9326, 0.823], ["O", 0.7446, 0.6995, 0.6063], ["O", 0.132, 0.5053, 0.9573], ["Zr", 0.8755, 0.0837, 0.8484], ["Hf", 0.1409, 0.3686, 0.8184], ["O", 0.3476, 0.1222, 0.6404], ["Hf", 0.8115, 0.558, 0.6447], ["O", 0.6215, 0.1252, 0.4685], ["O", 0.8992, 0.0119, 0.7217], ["O", 0.8509, 0.5095, 0.7212], ["Hf", 0.1872, 0.6553, 0.9084], ["Hf", 0.4332, 0.3566, 0.7881], ["O", 0.8138, 0.6975, 0.9037], ["O", 0.4838, 0.5921, 0.6076], ["O", 0.7135, 0.5809, 0.8422], ["O", 0.22, 0.9703, 0.7693], ["Hf", 0.5928, 0.8393, 0.7131], ["O", 0.2317, 0.164, 0.49], ["O", 0.7481, 0.9123, 0.6702], ["O", 0.4763, 0.0212, 0.9106], ["Hf", 0.386, 0.3842, 0.9124], ["O", 0.913, 0.0958, 0.6351], ["Hf", 0.9532, 0.888, 0.6705], ["O", 0.9721, 0.4743, 0.5021], ["Hf", 0.5242, 0.5229, 0.6681], ["Hf", 0.7084, 0.3872, 0.8591], ["O", 0.1358, 0.5717, 0.7046], ["Hf", 0.0614, 0.0646, 0.7476], ["Hf", 0.901, 0.3427, 0.7551], ["O", 0.6705, 0.0598, 0.845], ["O", 0.4076, 0.8947, 0.0015], ["O", 0.5359, 0.4889, 0.7633], ["O", 0.6271, 0.9779, 0.7655], ["O", 0.1556, 0.3229, 0.6594], ["O", 0.2229, 0.2864, 0.9107], ["O", 0.5176, 0.2575, 0.9431], ["O", 0.8783, 0.4477, 0.8849], ["O", 0.6578, 0.2072, 0.7199], ["O", 0.4298, 0.0028, 0.4984], ["Hf", 0.0298, 0.3807, 0.9173], ["O", 0.5409, 0.7156, 0.9599], ["O", 0.4826, 0.0082, 0.7039], ["Zr", 0.9044, 0.8558, 0.9162], ["O", 0.2756, 0.8185, 0.6561], ["O", 0.6793, 0.4404, 0.6567], ["O", 0.956, 0.2325, 0.5698], ["O", 0.8711, 0.8671, 0.4677], ["O", 0.722, 0.6972, 0.5001], ["O", 0.7616, 0.4032, 0.793], ["Zr", 0.6274, 0.114, 0.915], ["Hf", 0.8699, 0.3818, 0.5426], ["O", 0.739, 0.4871, 0.5675], ["O", 0.7705, 0.2265, 0.8882], ["O", 0.0718, 0.8151, 0.7133], ["O", 0.7172, 0.5313, 0.9573], ["O", 0.7786, 0.2864, 0.4993], ["O", 0.3189, 0.9064, 0.5777], ["O", 0.0969, 0.51, 0.8684], ["O", 0.0408, 0.2541, 0.8609], ["O", 0.5719, 0.2836, 0.8281], ["O", 0.3342, 0.5533, 0.9092], ["Hf", 0.9961, 0.2738, 0.6361], ["O", 0.0474, 0.7487, 0.9517], ["Hf", 0.222, 0.9954, 0.6298], ["Hf", 0.9075, 0.6116, 0.8514], ["Hf", 0.6329, 0.631, 0.9108], ["O", 0.3693, 0.3664, 0.4699], ["O", 0.261, 0.3838, 0.7605], ["O", 0.4135, 0.8102, 0.7393], ["O", 0.326, 0.3747, 0.8409], ["Hf", 0.3885, 0.8809, 0.8847], ["O", 0.157, 0.0789, 0.5755], ["Hf", 0.4009, 0.9912, 0.764], ["O", 0.2422, 0.8293, 0.494], ["O", 0.4443, 0.1781, 0.7665], ["O", 0.2315, 0.9892, 0.8668], ["O", 0.0647, 0.2406, 0.7688], ["O", 0.6336, 0.119, 0.6372]]}, "structure_after_r2scan": {"lattice_angstrom": [[10.88, 0.0, 0.0], [0.0, 10.88, 0.0], [0.0, 0.0, 30.098]], "sites_fractional": [["Si", 0.9775, 0.9701, 0.4526], ["Si", 0.2766, 0.2598, 0.4507], ["Si", 0.0264, 0.5245, 0.4523], ["Si", 0.2174, 0.7413, 0.4494], ["Si", 0.5121, 0.0309, 0.4529], ["Si", 0.7219, 0.2305, 0.4524], ["Si", 0.4695, 0.4771, 0.4565], ["Si", 0.7689, 0.7666, 0.4517], ["Si", 0.1277, 0.3731, 0.4098], ["Si", 0.3812, 0.1299, 0.4025], ["Si", 0.1167, 0.8762, 0.4029], ["Si", 0.3711, 0.627, 0.411], ["Si", 0.6186, 0.3783, 0.4094], ["Si", 0.8735, 0.1248, 0.4107], ["Si", 0.6195, 0.8764, 0.4111], ["Si", 0.8756, 0.6233, 0.4077], ["Si", 0.9996, 0.2496, 0.3638], ["Si", 0.2505, 0.0013, 0.3611], ["Si", 0.9953, 0.747, 0.3597], ["Si", 0.25, 0.5002, 0.3629], ["Si", 0.5043, 0.2549, 0.3595], ["Si", 0.7482, 0.9987, 0.3635], ["Si", 0.4989, 0.7494, 0.3639], ["Si", 0.7484, 0.4987, 0.3629], ["Si", 0.125, 0.125, 0.3163], ["Si", 0.375, 0.375, 0.3163], ["Si", 0.125, 0.625, 0.3163], ["Si", 0.375, 0.875, 0.3163], ["Si", 0.625, 0.125, 0.3163], ["Si", 0.875, 0.375, 0.3163], ["Si", 0.625, 0.625, 0.3163], ["Si", 0.875, 0.875, 0.3163], ["Si", 0.0, 0.0, 0.2711], ["Si", 0.25, 0.25, 0.2711], ["Si", 0.0, 0.5, 0.2711], ["Si", 0.25, 0.75, 0.2711], ["Si", 0.5, 0.0, 0.2711], ["Si", 0.75, 0.25, 0.2711], ["Si", 0.5, 0.5, 0.2711], ["Si", 0.75, 0.75, 0.2711], ["Si", 0.125, 0.375, 0.2259], ["Si", 0.375, 0.125, 0.2259], ["Si", 0.125, 0.875, 0.2259], ["Si", 0.375, 0.625, 0.2259], ["Si", 0.625, 0.375, 0.2259], ["Si", 0.875, 0.125, 0.2259], ["Si", 0.625, 0.875, 0.2259], ["Si", 0.875, 0.625, 0.2259], ["Si", 0.0, 0.25, 0.1807], ["Si", 0.25, 0.0, 0.1807], ["Si", 0.0, 0.75, 0.1807], ["Si", 0.25, 0.5, 0.1807], ["Si", 0.5, 0.25, 0.1807], ["Si", 0.75, 0.0, 0.1807], ["Si", 0.5, 0.75, 0.1807], ["Si", 0.75, 0.5, 0.1807], ["Si", 0.125, 0.125, 0.1355], ["Si", 0.375, 0.375, 0.1355], ["Si", 0.125, 0.625, 0.1355], ["Si", 0.375, 0.875, 0.1355], ["Si", 0.625, 0.125, 0.1355], ["Si", 0.875, 0.375, 0.1355], ["Si", 0.625, 0.625, 0.1355], ["Si", 0.875, 0.875, 0.1355], ["Si", 0.9995, 0.0026, 0.0899], ["Si", 0.2528, 0.2486, 0.0913], ["Si", 0.0016, 0.4989, 0.0908], ["Si", 0.2495, 0.7482, 0.0905], ["Si", 0.5078, 0.9953, 0.0891], ["Si", 0.7497, 0.2473, 0.0898], ["Si", 0.4966, 0.5034, 0.0856], ["Si", 0.7503, 0.7506, 0.089], ["Si", 0.1172, 0.3614, 0.0475], ["Si", 0.3851, 0.1342, 0.0464], ["Si", 0.1323, 0.8812, 0.0469], ["Si", 0.3549, 0.624, 0.0387], ["Si", 0.632, 0.3747, 0.0426], ["Si", 0.8645, 0.1134, 0.0425], ["Si", 0.6122, 0.8529, 0.0415], ["Si", 0.8823, 0.6245, 0.0444], ["Si", 0.9729, 0.2606, 0.0023], ["Si", 0.2773, 0.9935, 0.005], ["Si", 0.9932, 0.7729, 0.0032], ["Si", 0.2336, 0.4739, 0.9982], ["Si", 0.5328, 0.2253, 0.9984], ["Si", 0.7428, 0.9795, 0.9981], ["Si", 0.4272, 0.7637, 0.9852], ["Si", 0.7807, 0.4794, 0.9995], ["O", 0.0223, 0.4657, 0.779], ["O", 0.0382, 0.0008, 0.5025], ["O", 0.8285, 0.1755, 0.7858], ["O", 0.521, 0.5345, 0.5034], ["Hf", 0.6722, 0.8853, 0.6013], ["O", 0.981, 0.0212, 0.8976], ["O", 0.1246, 0.6316, 0.4668], ["O", 0.3573, 0.5887, 0.6887], ["Hf", 0.2547, 0.4258, 0.6932], ["O", 0.5438, 0.7996, 0.5617], ["O", 0.123, 0.0448, 0.6824], ["O", 0.6518, 0.7527, 0.7723], ["O", 0.7443, 0.9738, 0.9398], ["O", 0.0357, 0.8972, 0.6094], ["Hf", 0.1383, 0.851, 0.8211], ["Zr", 0.7029, 0.5729, 0.7634], ["O", 0.9033, 0.6928, 0.6724], ["Hf", 0.4039, 0.7645, 0.6061], ["Hf", 0.2507, 0.7309, 0.7135], ["Hf", 0.6418, 0.1524, 0.7804], ["Hf", 0.991, 0.6384, 0.7335], ["O", 0.5526, 0.773, 0.8702], ["Hf", 0.6397, 0.8708, 0.8239], ["O", 0.9341, 0.4336, 0.6137], ["Hf", 0.257, 0.9983, 0.5178], ["O", 0.6322, 0.6495, 0.6979], ["O", 0.524, 0.8328, 0.6464], ["O", 0.8808, 0.6667, 0.787], ["O", 0.8799, 0.8686, 0.9866], ["O", 0.0249, 0.7558, 0.8656], ["O", 0.6338, 0.1109, 0.9864], ["O", 0.4301, 0.3519, 0.6787], ["O", 0.0054, 0.9867, 0.8059], ["Hf", 0.4934, 0.1627, 0.6671], ["O", 0.0266, 0.2204, 0.9522], ["Hf", 0.6254, 0.6291, 0.5448], ["O", 0.3139, 0.7691, 0.9398], ["O", 0.8005, 0.9587, 0.5654], ["O", 0.2643, 0.7512, 0.8554], ["Hf", 0.1457, 0.1128, 0.9063], ["O", 0.3465, 0.3969, 0.9758], ["O", 0.8963, 0.2614, 0.6901], ["Hf", 0.9672, 0.0335, 0.5651], ["O", 0.8924, 0.3814, 0.9797], ["O", 0.2144, 0.0405, 0.9588], ["Hf", 0.7796, 0.1034, 0.6775], ["O", 0.5617, 0.4534, 0.89], ["O", 0.1517, 0.7143, 0.7749], ["O", 0.8121, 0.8967, 0.8528], ["O", 0.4505, 0.9268, 0.8208], ["O", 0.7377, 0.7127, 0.6032], ["O", 0.1325, 0.5061, 0.9549], ["Zr", 0.871, 0.0786, 0.8448], ["Hf", 0.1411, 0.3671, 0.8162], ["O", 0.3522, 0.1188, 0.6331], ["Hf", 0.8077, 0.5593, 0.6346], ["O", 0.622, 0.1264, 0.468], ["O", 0.899, 0.0053, 0.7177], ["O", 0.8482, 0.5057, 0.7194], ["Hf", 0.1901, 0.6567, 0.9084], ["Hf", 0.4324, 0.3536, 0.7844], ["O", 0.81, 0.6971, 0.9018], ["O", 0.485, 0.5913, 0.6069], ["O", 0.7109, 0.5777, 0.84], ["O", 0.2172, 0.9674, 0.7675], ["Hf", 0.5897, 0.8337, 0.7105], ["O", 0.2326, 0.1663, 0.4894], ["O", 0.7468, 0.9045, 0.6686], ["O", 0.4766, 0.0199, 0.9048], ["Hf", 0.3833, 0.3812, 0.9107], ["O", 0.913, 0.0926, 0.6318], ["Hf", 0.949, 0.8763, 0.6664], ["O", 0.976, 0.4713, 0.5002], ["Hf", 0.5255, 0.5179, 0.6673], ["Hf", 0.7089, 0.3836, 0.8573], ["O", 0.136, 0.5676, 0.7016], ["Hf", 0.0598, 0.0596, 0.7449], ["Hf", 0.9027, 0.3397, 0.7521], ["O", 0.667, 0.0587, 0.8403], ["O", 0.3988, 0.9111, 0.9923], ["O", 0.54, 0.4803, 0.7564], ["O", 0.6165, 0.9729, 0.7619], ["O", 0.1556, 0.3222, 0.655], ["O", 0.2187, 0.2862, 0.907], ["O", 0.5139, 0.2522, 0.9429], ["O", 0.8766, 0.447, 0.8834], ["O", 0.6554, 0.1985, 0.7149], ["O", 0.431, 0.0026, 0.497], ["Hf", 0.0298, 0.381, 0.9153], ["O", 0.5372, 0.7191, 0.9527], ["O", 0.4716, 0.0093, 0.7008], ["Zr", 0.8991, 0.8555, 0.9164], ["O", 0.2705, 0.8148, 0.6541], ["O", 0.6803, 0.4409, 0.6509], ["O", 0.9527, 0.2291, 0.5663], ["O", 0.8724, 0.8689, 0.4658], ["O", 0.7211, 0.7038, 0.4978], ["O", 0.7698, 0.4033, 0.7919], ["Zr", 0.6264, 0.1096, 0.9156], ["Hf", 0.872, 0.3833, 0.5405], ["O", 0.7509, 0.5039, 0.5663], ["O", 0.7653, 0.221, 0.8856], ["O", 0.067, 0.8109, 0.7104], ["O", 0.7136, 0.5296, 0.9557], ["O", 0.7732, 0.2938, 0.4983], ["O", 0.3152, 0.9032, 0.5758], ["O", 0.0943, 0.5081, 0.8648], ["O", 0.0371, 0.2527, 0.8577], ["O", 0.5764, 0.2868, 0.8221], ["O", 0.3324, 0.5486, 0.9045], ["Hf", 0.9971, 0.2698, 0.6324], ["O", 0.0432, 0.7479, 0.9509], ["Hf", 0.2211, 0.9935, 0.6273], ["Hf", 0.9047, 0.6122, 0.8505], ["Hf", 0.6303, 0.6262, 0.9083], ["O", 0.3708, 0.3679, 0.4697], ["O", 0.2615, 0.3802, 0.7565], ["O", 0.4115, 0.8074, 0.7365], ["O", 0.3264, 0.3703, 0.8374], ["Hf", 0.3886, 0.8722, 0.8847], ["O", 0.1533, 0.0794, 0.5746], ["Hf", 0.3975, 0.988, 0.7622], ["O", 0.2442, 0.8313, 0.4913], ["O", 0.4419, 0.1742, 0.7654], ["O", 0.2274, 0.9838, 0.8658], ["O", 0.0651, 0.2343, 0.7663], ["O", 0.6352, 0.0936, 0.6328]]}, "definitions": "The barrier for holes is the channel's valence edge less the insulator's, and that for electrons is the insulator's conduction edge less the channel's. By our own rule, the glass's valence edge passes over one filled level for every 20 anions, which in oxides usually puts it 0.2 to 0.7 eV under the highest, and with nitrogen can put it further. Its conduction edge passes over up to as many empty levels that are spread over fewer than ten atoms.", "run_times": ["r²SCAN and HSE06 on the channel's crystal in our DFT code (8 atoms): 26 s on 16 vCPUs (Intel Xeon).", "melt, quench and vibrations of the glass with PET-MAD, 6 runs (99 atoms): 1,699 to 2,197 s each on 4 vCPUs (AMD EPYC).", "r²SCAN relaxation of the glass in our DFT code, 6 runs (99 atoms): 256 to 1,039 s each on 16 vCPUs (AMD EPYC, Intel Xeon).", "levels of the glass in our DFT code, once with HSE06 and twice with dielectric-dependent PBE0, 6 runs (99 atoms): 452 to 1,726 s each on 16 vCPUs (AMD EPYC, Intel Xeon).", "melt and quench of the insulator on the channel with PET-MAD, 10 runs (215 atoms): 509 to 4,588 s each on 16 vCPUs (AMD EPYC, Intel Xeon).", "r²SCAN relaxation of the stack in our DFT code, 10 runs (215 atoms): 148 to 418 s each on 16 vCPUs (AMD EPYC, Intel Xeon)."]}